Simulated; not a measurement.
{"formula": "Ba4ZnTiTa2O12", "space_group": "P4/mmm", "property": "phonon spectrum", "method": {"name": "harmonic phonons by finite displacements in r²SCAN", "program": "Our DFT code for the forces and phonopy 4.13 for the interpolation, with our own scripts for the force constants and sums", "known_error": "In our tests of r²SCAN, 11 of 136 crystals with a measured structure had an imaginary mode, and in 7 crystals whose lowest mode was at 20i to 73i cm⁻¹, VASP's lay within 9 cm⁻¹ of it."}, "notes": ["The force constants are from frozen waves at 6 distinct wavevectors, on a superlattice that is at least 11 Å across.", "The LO–TO splitting is from Born charges and ε∞ found by perturbation theory in our DFT code with r²SCAN.", "The zone's boundary is listed only where a wave doubles the cell.", "The dispersion's lines are in the reciprocal axes of the conventional cell, and run from Γ up to the wave that doubles the primitive cell. A point with * is interpolated, which is least sure for the lowest branches, and can make a real mode imaginary. At ζ = 0 the longitudinal modes have their shift for that direction.", "A negative frequency is an imaginary one.", "The values leave out spin–orbit coupling.", "The remaining notes are on the crystal's structure and ground state.", "The gap in r²SCAN is typically 20 to 30% too narrow, by our tests."], "caution": "Some of these results are doubtful; see the notes after them.", "structure": {"cell": {"a": 5.744, "c": 8.15}, "sites": [["Ba", "4i", 0, 0.5, 0.2412], ["Zn", "1a", 0, 0, 0], ["Ti", "1d", 0.5, 0.5, 0.5], ["Ta", "1b", 0, 0, 0.5], ["Ta", "1c", 0.5, 0.5, 0], ["O", "2g", 0, 0, 0.2627], ["O", "2h", 0.5, 0.5, 0.2555], ["O", "4j", 0.2591, 0.2591, 0], ["O", "4k", 0.2522, 0.2522, 0.5]], "relaxed_in": "r²SCAN", "starting_structure": "a calculated one from the Materials Project"}, "values": {"has_imaginary_modes": true, "most_imaginary_frequency_cm-1": -160, "most_imaginary_at": "Γ", "highest_frequency_cm-1": 805, "optical_frequencies_at_gamma_cm-1": [-160, -160, -130, 93, 93, 99, 99, 99, 124, 126, 126, 133, 133, 137, 144, 144, 147, 147, 149, 150, 154, 172, 187, 197, 197, 243, 247, 247, 275, 275, 292, 292, 292, 300, 300, 319, 350, 350, 372, 372, 418, 422, 422, 432, 432, 462, 470, 470, 473, 507, 566, 571, 571, 592, 711, 773, 805], "frequencies_at_zone_boundary_cm-1": {"Z": [-156, -156, 67, 67, 71, 71, 104, 105, 107, 107, 108, 116, 116, 116, 135, 135, 142, 142, 150, 158, 158, 164, 166, 184, 184, 202, 202, 213, 213, 250, 266, 266, 270, 291, 291, 316, 323, 323, 324, 324, 390, 390, 414, 414, 431, 432, 432, 450, 456, 472, 472, 490, 510, 565, 571, 571, 704, 707, 786, 797], "M": [-130, -130, -122, 92, 92, 93, 93, 93, 95, 100, 100, 106, 108, 119, 131, 131, 142, 156, 164, 170, 170, 180, 180, 185, 192, 192, 245, 245, 250, 256, 268, 295, 295, 308, 308, 324, 329, 351, 351, 361, 362, 362, 385, 395, 411, 411, 454, 459, 459, 474, 474, 482, 553, 572, 572, 572, 700, 711, 770, 780], "A": [-127, -127, 80, 92, 93, 94, 94, 99, 99, 100, 105, 107, 107, 112, 136, 136, 165, 174, 179, 179, 180, 191, 191, 222, 222, 222, 222, 249, 249, 249, 249, 269, 270, 320, 320, 325, 328, 358, 358, 359, 364, 364, 366, 385, 418, 418, 452, 452, 458, 476, 476, 495, 526, 570, 570, 579, 716, 726, 768, 771], "X": [-118, 65, 75, 87, 91, 94, 100, 102, 103, 107, 109, 119, 124, 132, 150, 155, 163, 169, 171, 171, 172, 192, 196, 199, 203, 204, 210, 218, 239, 241, 241, 268, 269, 270, 309, 315, 323, 330, 333, 338, 371, 386, 390, 405, 438, 440, 445, 447, 466, 466, 476, 493, 495, 534, 580, 622, 713, 714, 781, 783], "R": [80, 80, 81, 83, 95, 96, 96, 97, 99, 104, 105, 112, 149, 154, 154, 159, 162, 165, 168, 176, 177, 182, 183, 201, 207, 207, 218, 220, 225, 229, 243, 249, 291, 293, 294, 303, 304, 333, 356, 366, 371, 386, 387, 398, 423, 439, 447, 453, 469, 470, 484, 486, 499, 513, 580, 622, 714, 733, 779, 783]}, "dispersion_cm-1": {"(ζ, 0, 0)": {"ζ = 0": [-160, -130, 0, 0, 0, 88, 93, 99, 99, 99, 103, 124, 126, 126, 133, 137, 144, 144, 147, 147, 149, 150, 154, 172, 187, 189, 197, 243, 246, 247, 266, 275, 288, 292, 292, 292, 300, 319, 350, 350, 357, 372, 418, 422, 422, 432, 432, 451, 462, 470, 473, 498, 507, 566, 571, 592, 684, 711, 773, 805], "ζ = 1/4*": [-124, -72, 45, 54, 82, 89, 93, 94, 99, 103, 109, 116, 118, 123, 135, 139, 144, 155, 155, 163, 169, 171, 174, 186, 187, 195, 199, 242, 245, 266, 267, 269, 270, 287, 290, 310, 312, 320, 345, 347, 353, 369, 410, 416, 430, 436, 438, 451, 463, 470, 475, 495, 515, 522, 586, 608, 694, 717, 771, 800], "ζ = 1/2": [-118, 65, 75, 87, 91, 94, 100, 102, 103, 107, 109, 119, 124, 132, 150, 155, 163, 169, 171, 171, 172, 192, 196, 199, 203, 204, 210, 218, 239, 241, 241, 268, 269, 270, 309, 315, 323, 330, 333, 338, 371, 386, 390, 405, 438, 440, 445, 447, 466, 466, 476, 493, 495, 534, 580, 622, 713, 714, 781, 783]}, "(ζ, ζ, 0)": {"ζ = 0": [-160, -130, 0, 0, 0, 88, 93, 99, 99, 99, 103, 124, 126, 126, 133, 137, 144, 144, 147, 147, 149, 150, 154, 172, 187, 189, 197, 243, 246, 247, 266, 275, 288, 292, 292, 292, 300, 319, 350, 350, 357, 372, 418, 422, 422, 432, 432, 451, 462, 470, 473, 498, 507, 566, 571, 592, 684, 711, 773, 805], "ζ = 1/4*": [-127, -122, 70, 70, 94, 94, 95, 97, 100, 104, 110, 112, 115, 117, 132, 138, 158, 159, 161, 165, 175, 178, 183, 192, 196, 205, 218, 225, 232, 257, 265, 278, 291, 295, 296, 305, 319, 321, 325, 350, 365, 371, 409, 409, 427, 440, 443, 445, 465, 468, 475, 483, 523, 571, 571, 581, 705, 718, 769, 794], "ζ = 1/2": [-130, -130, -122, 92, 92, 93, 93, 93, 95, 100, 100, 106, 108, 119, 131, 131, 142, 156, 164, 170, 170, 180, 180, 185, 192, 192, 245, 245, 250, 256, 268, 295, 295, 308, 308, 324, 329, 351, 351, 361, 362, 362, 385, 395, 411, 411, 454, 459, 459, 474, 474, 482, 553, 572, 572, 572, 700, 711, 770, 780]}, "(0, 0, ζ)": {"ζ = 0": [-160, -160, 0, 0, 0, 93, 93, 99, 99, 99, 99, 124, 126, 126, 133, 133, 139, 144, 144, 147, 147, 149, 150, 172, 178, 197, 197, 243, 247, 247, 275, 275, 291, 292, 292, 300, 300, 319, 350, 350, 372, 372, 418, 422, 422, 423, 432, 462, 468, 470, 470, 481, 507, 566, 571, 571, 699, 711, 773, 805], "ζ = 1/4*": [-158, -158, 37, 37, 58, 88, 88, 102, 102, 103, 121, 122, 122, 124, 134, 134, 136, 143, 143, 147, 152, 163, 163, 169, 174, 197, 197, 238, 238, 246, 267, 267, 282, 292, 292, 309, 309, 318, 340, 340, 382, 382, 418, 418, 424, 427, 432, 457, 462, 471, 471, 485, 509, 565, 571, 571, 701, 710, 778, 802], "ζ = 1/2": [-156, -156, 67, 67, 71, 71, 104, 105, 107, 107, 108, 116, 116, 116, 135, 135, 142, 142, 150, 158, 158, 164, 166, 184, 184, 202, 202, 213, 213, 250, 266, 266, 270, 291, 291, 316, 323, 323, 324, 324, 390, 390, 414, 414, 431, 432, 432, 450, 456, 472, 472, 490, 510, 565, 571, 571, 704, 707, 786, 797]}}, "density_of_states": {"bin_width_cm-1": 50, "percent_of_modes": [1, 10, 14, 14, 8, 7, 9, 6, 8, 8, 3, 3, 1, 0, 3, 3, 0], "percent_imaginary": 2.4}, "mean_frequency_cm-1": null, "zero_point_energy_meV_per_atom": null, "vibrational_entropy_J_per_K_mol_atoms": null, "isochoric_heat_capacity_J_per_K_mol_atoms": null}, "ground_state": {"method": "r²SCAN", "program": "our DFT code", "energy_above_hull_meV_per_atom": 18, "magnetic_order": "none"}, "notes_on_the_results": {"notes": ["There are imaginary modes at 5 of the 6 wavevectors that were calculated. The lowest calculated mode is 160i cm⁻¹ at Γ. It has 52% of its kinetic energy on O, 25% on Ti and 22% on Ta, and moves the atoms mostly perpendicular to c. So the crystal would distort at 0 K, unless zero-point motion prevents it. Heat can make such a structure stable, which harmonic phonons can't show.", "The optical frequencies at Γ are without the shift of the longitudinal modes, which takes none above the highest.", "The sums over the modes don't count as values, since they need every mode to be real. With every imaginary mode, which is 2.4% of all, taken as a real one of the same size, the sums over the zone give a mean frequency of 297 cm⁻¹, a zero-point energy of 55.2 meV per atom, and at 298 K an entropy of 23.9 and a heat capacity of 20.5 J/(K·mol of atoms). The lowest gap in the spectrum runs from 622 to 684 cm⁻¹.", "The remaining notes are on the crystal's structure and ground state.", "Another structure of this formula, one from the Materials Project in space group I4_1/amd, lies 10 meV per atom below the crystal."]}, "run_times": {"this_property": ["Our DFT code, r²SCAN single point (20 atoms, 128 k-points): 40 s on 4 vCPUs (Intel Xeon).", "Our DFT code, r²SCAN single point, 56 runs: from 9 s (20 atoms, 128 k-points) to 62 s (40 atoms, 64 k-points) on 16 vCPUs, summing to 27 min.", "Our DFT code, r²SCAN DFPT permittivity and Born charges with their ground state (20 atoms, 64 k-points, further k-points of its own for the field's response): 15 s on 16 vCPUs (AMD EPYC).", "phonopy, phonon spectrum and thermal properties from given force constants (20 atoms): 3 s on 4 vCPUs (AMD EPYC).", "phonopy, phonon density of states from given force constants (20 atoms): 2 s on 4 vCPUs (AMD EPYC).", "phonopy, phonon dispersion from given force constants (20 atoms): 3 s on 4 vCPUs (AMD EPYC).", "Together these used 7.4 vCPU-hours."]}}